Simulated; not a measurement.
{"formula": "Cs2MgCdP2", "space_group": "P-4m2", "property": "spin–orbit splittings at the band edges", "method": {"name": "r²SCAN with spin–orbit coupling", "program": "dft", "known_error": "In our tests on 11 semiconductors with no atom heavier than tellurium, r²SCAN's split-off energies were typically 5% under the measured ones (in Carrier and Wei, arXiv:cond-mat/0403409), while its gaps are usually too narrow, and its spin splittings have had only one test against measurement (Sakano et al., arXiv:1205.3005)."}, "notes": ["The bands, and so the gap, were made self-consistent with spin–orbit coupling, with no atom moved.", "The remaining notes are on the crystal's structure and ground state.", "The gap in r²SCAN+rVV10 is typically 20 to 30% too narrow, by our tests."], "caution": "The crystal's structure or ground state is in some doubt; see the notes after the results.", "structure": {"cell": {"a": 4.501, "c": 8.488}, "sites": [["Cs", "2g", 0, 0.5, 0.3577], ["Mg", "1a", 0, 0, 0], ["Cd", "1b", 0.5, 0.5, 0], ["P", "2g", 0, 0.5, 0.8286]], "relaxed_in": "r²SCAN+rVV10", "starting_structure": "a calculated one from the Open Quantum Materials Database"}, "values": {"r²SCAN_gap_without_the_coupling_eV": 1.16, "r²SCAN_gap_with_the_coupling_eV": 1.14, "valence_top_at": "Z", "conduction_bottom_at": "Γ", "valence_spin_splitting_meV": 0, "valence_spin_splitting_coefficient_α_eV_Å": "under 0.05", "conduction_spin_splitting_meV": 0, "conduction_spin_splitting_coefficient_α_eV_Å": "under 0.05"}, "ground_state": {"method": "r²SCAN+rVV10", "program": "dft", "energy_above_hull_meV_per_atom": 0, "magnetic_order": "none"}, "notes_on_the_results": {"notes": ["Without the coupling, neither edge is a threefold level that lies clear of the other bands, so no split-off energy is given.", "Spins at the valence edge: the band's two branches lie within 1 meV of each other. Near Z they have no splitting that is linear in k, or one with a coefficient under 0.05 eV Å. The fit gives about 0.028, which is too small to be resolved here.", "Spins at the conduction edge: the band's two branches lie within 1 meV of each other. Near Γ they have no splitting that is linear in k, or one with a coefficient under 0.05 eV Å.", "The remaining notes are on the crystal's structure and ground state.", "The crystal's strongest bonds, judged by their lengths, formed layers before its relaxation, and now form a three-dimensional network."]}, "run_times": {"this_property": ["r²SCAN single point, 2 runs (6 atoms): 10 s (75 k-points) and 10 s (192 k-points) on 4 vCPUs (Intel Xeon).", "r²SCAN single point with band energies, 2 runs (6 atoms, 75 k-points): 9 s (bands at 12 k-points) and 16 s (bands at 59 k-points) on 4 vCPUs (Intel Xeon).", "r²SCAN+SOC single point with band energies (6 atoms, 75 k-points, with a search for the band edges over many further k-points): 8 s on 16 vCPUs (AMD EPYC).", "Together these used 5.1 vCPU-minutes."]}}